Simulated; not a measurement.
{"formula": "MgIr2Sn", "space_group": "P4/mmm", "property": "Bader charges", "method": {"name": "r²SCAN, with Bader's analysis of the density", "program": "our DFT code", "known_error": "In our tests on over 100 crystals, our DFT code's and VASP's mean charges of an element differed by 0.01 e in the median, and by about 0.3 e at most, in perchlorates, where our DFT code's match a calculation with all the electrons."}, "notes": ["A Bader charge is not an oxidation state: in a salt it's usually smaller, and in an alloy it also counts how the atoms share the space.", "Our own script averages the atoms' charges, and gives any maximum of the density on a bond between two like atoms of a non-metal or metalloid to those atoms.", "Electrons between the atoms, as in an electride, count as an atom's unless the density has a maximum there.", "The values leave out spin–orbit coupling."], "caution": "The crystal's structure or ground state is in some doubt; see the notes after the results.", "values": {"mean_charges_e": {"Mg": 1.64, "Ir": -1.23, "Sn": 0.82}, "mean_basin_volumes_Å3": {"Mg": 4.9, "Ir": 21.7, "Sn": 14.8}}, "structure": {"cell": {"a": 4.28, "c": 3.445}, "sites": [["Mg", "1a", 0, 0, 0], ["Ir", "2e", 0, 0.5, 0.5], ["Sn", "1c", 0.5, 0.5, 0]], "relaxed_in": "r²SCAN", "starting_structure": "a calculated one from the Open Quantum Materials Database"}, "ground_state": {"method": "r²SCAN", "program": "our DFT code", "energy_above_hull_meV_per_atom": 25, "magnetic_order": "none"}, "notes_on_the_results": {"notes": ["The remaining notes are on the crystal's structure and ground state.", "Another structure of this formula, one from the Materials Project in space group Fm-3m, lies 6 meV per atom below the crystal."]}, "run_times": {"this_property": ["Our DFT code, r²SCAN single point with Bader charges (4 atoms, 3,146 k-points): 19 s on 4 vCPUs (AMD EPYC)."]}}